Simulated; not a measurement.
{"material": "amorphous Al₀.₇Ti₀.₃O₁.₄₁N₀.₁₆ on GaN", "family": "amorphous insulators on GaN and silicon carbide", "design": {"channel": "GaN", "host": "Al", "guest": "Ti", "share": 0.3, "nitrogen": 0.1}, "what": "one periodic stack of amorphous Al₀.₇Ti₀.₃O₁.₄₁N₀.₁₆ and GaN(0001), with two interfaces", "formula": "Al35Ga120Ti15H18N129O78", "method": "Quenched from the melt with the learned potential PET-MAD, and partly relaxed in r²SCAN with the channel's inner planes held. The barriers use this stack's line-up, HSE06 edges for the channel, and dielectric-dependent PBE0 edges for the vibrating glass. The channel is two mirrored halves, whose backs are capped with hydrogen and face each other across a gap.", "check_against_measurements": {"summary": "Barriers for holes were compared with 18 photoemission values from three groups, mostly of simple oxides on GaN. A change of insulator within one group's values was 0.63 eV off, against 1.03 eV for predicting no change, but among the metal oxides alone it was hardly better than predicting no change. Barriers for electrons failed the same check (1.6 eV off, no better than no change), and oxynitrides, the interface's own dipole and the other properties are unchecked.", "properties": {"barrier for holes": {"bar": "missed, with an error in a change of 0.63 eV, where 0.5 was allowed and predicting no change gives 1.03", "least_change_taken_as_resolved": "0.65 eV"}}, "failed": {"barrier for electrons": "an error in a change of 1.63 eV, against a bar of 0.50 and 1.60 for predicting no change"}}, "known_limit": "Against 12 measured cases on GaN and SiC, ten of this method's conduction edges were within about 0.8 eV, as often high as low. MgO's was about 3 eV too low, and that of an oxide of Al and Ti 1.5 eV too high. So a change in the barrier for electrons between insulators was no better than predicting none.", "caveats": ["By our own rule, a cell is partly crystallised if its cations' strongest Bragg peak is over half a perfect crystal's. Glassy ones have 0.15 to 0.4 of it, and some lie between.", "The hybrid's gaps of these glasses can miss those of real films by about 2 eV either way. Silica's is 9.9 eV against a measured 8.9 (Afanas'ev and Stesmans, 2000), and MgO's barriers on GaN are 2.3 eV for holes and 0.1 for electrons, against a measured 1.2 and 2.8 (Supardan and colleagues, 2019)."], "why_null": "On GaN, this method put the conduction edge about 3 eV too low for MgO, and 1.5 eV too high for an oxide of Al and Ti, so it gives no barrier for electrons for insulators like those.", "against_photoemission": "This very pair wasn't compared. In the check's Al₀.₆₄Ti₀.₃₆O₁.₆₈ on GaN, the insulator's conduction edge over the channel's valence edge is 1.55 eV above one group's measured value, and the barrier for holes is 0.66 eV above one group's measured value. Nitrogen moves the valence edge, and this design may miss by another amount.", "quench_ps": 13.8, "partly_crystallised": false, "strongest_bragg_peak_of_the_cations": 0.197, "barriers_ev": {"electrons": null, "holes": 0.773}, "r2scan_gap_at_one_k_point_ev": 1.407, "largest_force_left_ev_angstrom": 0.108, "structure_from_learned_potential": {"lattice_angstrom": [[9.567, 5.524, 0.0], [-9.567, 5.524, 0.0], [0.0, 0.0, 46.008]], "sites_fractional": [["Ga", 0.0005, 0.4944, 0.6108], ["Ga", 0.1686, 0.8354, 0.6124], ["Ga", 0.9995, 0.9973, 0.6084], ["Ga", 0.1636, 0.3309, 0.6087], ["Ga", 0.3422, 0.6669, 0.6127], ["Ga", 0.3356, 0.1644, 0.6097], ["Ga", 0.4998, 0.4943, 0.6088], ["Ga", 0.6705, 0.8381, 0.6109], ["Ga", 0.5056, 0.005, 0.609], ["Ga", 0.668, 0.3328, 0.6073], ["Ga", 0.8393, 0.6689, 0.6073], ["Ga", 0.8374, 0.1674, 0.6062], ["N", 0.1712, 0.665, 0.5997], ["N", 0.3344, 0.9984, 0.5956], ["N", 0.1688, 0.1662, 0.5968], ["N", 0.3344, 0.4997, 0.5965], ["N", 0.5009, 0.8324, 0.5967], ["N", 0.5, 0.3303, 0.5946], ["N", 0.6672, 0.6667, 0.5978], ["N", 0.8339, 0.9974, 0.5946], ["N", 0.6711, 0.1697, 0.5941], ["N", 0.8379, 0.5001, 0.5953], ["N", 0.0047, 0.8333, 0.5944], ["N", 0.0032, 0.3353, 0.5942], ["Ga", 0.1677, 0.6669, 0.5549], ["Ga", 0.333, 0.9994, 0.5536], ["Ga", 0.1672, 0.1665, 0.5535], ["Ga", 0.3333, 0.5006, 0.5537], ["Ga", 0.4997, 0.8328, 0.5539], ["Ga", 0.4995, 0.3325, 0.5527], ["Ga", 0.6667, 0.6672, 0.5538], ["Ga", 0.8331, 0.9989, 0.5527], ["Ga", 0.6667, 0.1668, 0.5524], ["Ga", 0.8344, 0.4998, 0.553], ["Ga", 0.0016, 0.8337, 0.5528], ["Ga", 0.0005, 0.3342, 0.5525], ["N", 0.0, 0.5, 0.5395], ["N", 0.1667, 0.8333, 0.5395], ["N", 0.0, 0.0, 0.5395], ["N", 0.1667, 0.3333, 0.5395], ["N", 0.3333, 0.6667, 0.5395], ["N", 0.3333, 0.1667, 0.5395], ["N", 0.5, 0.5, 0.5395], ["N", 0.6667, 0.8333, 0.5395], ["N", 0.5, 0.0, 0.5395], ["N", 0.6667, 0.3333, 0.5395], ["N", 0.8333, 0.6667, 0.5395], ["N", 0.8333, 0.1667, 0.5395], ["Ga", 0.0, 0.5, 0.4969], ["Ga", 0.1667, 0.8333, 0.4969], ["Ga", 0.0, 0.0, 0.4969], ["Ga", 0.1667, 0.3333, 0.4969], ["Ga", 0.3333, 0.6667, 0.4969], ["Ga", 0.3333, 0.1667, 0.4969], ["Ga", 0.5, 0.5, 0.4969], ["Ga", 0.6667, 0.8333, 0.4969], ["Ga", 0.5, 0.0, 0.4969], ["Ga", 0.6667, 0.3333, 0.4969], ["Ga", 0.8333, 0.6667, 0.4969], ["Ga", 0.8333, 0.1667, 0.4969], ["N", 0.1667, 0.6667, 0.483], ["N", 0.3333, 1.0, 0.483], ["N", 0.1667, 0.1667, 0.483], ["N", 0.3333, 0.5, 0.483], ["N", 0.5, 0.8333, 0.483], ["N", 0.5, 0.3333, 0.483], ["N", 0.6667, 0.6667, 0.483], ["N", 0.8333, 1.0, 0.483], ["N", 0.6667, 0.1667, 0.483], ["N", 0.8333, 0.5, 0.483], ["N", 0.0, 0.8333, 0.483], ["N", 1.0, 0.3333, 0.483], ["Ga", 0.1667, 0.6667, 0.4405], ["Ga", 0.3333, 1.0, 0.4405], ["Ga", 0.1667, 0.1667, 0.4405], ["Ga", 0.3333, 0.5, 0.4405], ["Ga", 0.5, 0.8333, 0.4405], ["Ga", 0.5, 0.3333, 0.4405], ["Ga", 0.6667, 0.6667, 0.4405], ["Ga", 0.8333, 1.0, 0.4405], ["Ga", 0.6667, 0.1667, 0.4405], ["Ga", 0.8333, 0.5, 0.4405], ["Ga", 0.0, 0.8333, 0.4405], ["Ga", 1.0, 0.3333, 0.4405], ["N", 0.0, 0.5, 0.4266], ["N", 0.1667, 0.8333, 0.4266], ["N", 0.0, 0.0, 0.4266], ["N", 0.1667, 0.3333, 0.4266], ["N", 0.3333, 0.6667, 0.4266], ["N", 0.3333, 0.1667, 0.4266], ["N", 0.5, 0.5, 0.4266], ["N", 0.6667, 0.8333, 0.4266], ["N", 0.5, 0.0, 0.4266], ["N", 0.6667, 0.3333, 0.4266], ["N", 0.8333, 0.6667, 0.4266], ["N", 0.8333, 0.1667, 0.4266], ["Ga", 0.0, 0.5, 0.384], ["Ga", 0.1667, 0.8333, 0.384], ["Ga", 0.0, 0.0, 0.384], ["Ga", 0.1667, 0.3333, 0.384], ["Ga", 0.3333, 0.6667, 0.384], ["Ga", 0.3333, 0.1667, 0.384], ["Ga", 0.5, 0.5, 0.384], ["Ga", 0.6667, 0.8333, 0.384], ["Ga", 0.5, 0.0, 0.384], ["Ga", 0.6667, 0.3333, 0.384], ["Ga", 0.8333, 0.6667, 0.384], ["Ga", 0.8333, 0.1667, 0.384], ["N", 0.1667, 0.6667, 0.3701], ["N", 0.3333, 1.0, 0.3701], ["N", 0.1667, 0.1667, 0.3701], ["N", 0.3333, 0.5, 0.3701], ["N", 0.5, 0.8333, 0.3701], ["N", 0.5, 0.3333, 0.3701], ["N", 0.6667, 0.6667, 0.3701], ["N", 0.8333, 1.0, 0.3701], ["N", 0.6667, 0.1667, 0.3701], ["N", 0.8333, 0.5, 0.3701], ["N", 0.0, 0.8333, 0.3701], ["N", 1.0, 0.3333, 0.3701], ["H", 0.3333, 1.0, 0.348], ["H", 0.1667, 0.1667, 0.348], ["H", 0.3333, 0.5, 0.348], ["H", 0.5, 0.8333, 0.348], ["H", 0.6667, 0.6667, 0.348], ["H", 0.6667, 0.1667, 0.348], ["H", 0.8333, 0.5, 0.348], ["H", 0.0, 0.8333, 0.348], ["H", 1.0, 0.3333, 0.348], ["Ga", 0.9958, 0.4956, 0.9996], ["Ga", 0.1661, 0.8354, 0.0018], ["Ga", 0.0004, 0.999, 0.0007], ["Ga", 0.1703, 0.3365, 0.999], ["Ga", 0.3367, 0.6649, 0.0001], ["Ga", 0.3324, 0.1655, 0.9993], ["Ga", 0.5017, 0.5041, 0.9976], ["Ga", 0.6689, 0.833, 0.0015], ["Ga", 0.5001, 0.0013, 0.9986], ["Ga", 0.6684, 0.3294, 0.998], ["Ga", 0.8329, 0.664, 0.9993], ["Ga", 0.8386, 0.1641, 0.0012], ["N", 0.1668, 0.6653, 0.0127], ["N", 0.3333, 0.0003, 0.0143], ["N", 0.1675, 0.1685, 0.0137], ["N", 0.336, 0.5006, 0.0142], ["N", 0.5, 0.8339, 0.0132], ["N", 0.5018, 0.3337, 0.0112], ["N", 0.6687, 0.6656, 0.0143], ["N", 0.8359, 0.999, 0.0153], ["N", 0.6707, 0.1661, 0.0135], ["N", 0.8311, 0.497, 0.0137], ["N", 0.9976, 0.8299, 0.0144], ["N", 0.0014, 0.3342, 0.0144], ["Ga", 0.1667, 0.666, 0.056], ["Ga", 0.3338, 0.0005, 0.0564], ["Ga", 0.167, 0.1674, 0.0561], ["Ga", 0.334, 0.4998, 0.0562], ["Ga", 0.5, 0.8338, 0.056], ["Ga", 0.5007, 0.334, 0.0551], ["Ga", 0.6669, 0.666, 0.0562], ["Ga", 0.8339, 0.0, 0.057], ["Ga", 0.6674, 0.167, 0.0559], ["Ga", 0.8328, 0.4995, 0.056], ["Ga", 0.9989, 0.8324, 0.0566], ["Ga", 0.0006, 0.3336, 0.0564], ["N", 0.0, 0.5, 0.0704], ["N", 0.1667, 0.8333, 0.0704], ["N", 0.0, 0.0, 0.0704], ["N", 0.1667, 0.3333, 0.0704], ["N", 0.3333, 0.6667, 0.0704], ["N", 0.3333, 0.1667, 0.0704], ["N", 0.5, 0.5, 0.0704], ["N", 0.6667, 0.8333, 0.0704], ["N", 0.5, 0.0, 0.0704], ["N", 0.6667, 0.3333, 0.0704], ["N", 0.8333, 0.6667, 0.0704], ["N", 0.8333, 0.1667, 0.0704], ["Ga", 0.0, 0.5, 0.1129], ["Ga", 0.1667, 0.8333, 0.1129], ["Ga", 0.0, 0.0, 0.1129], ["Ga", 0.1667, 0.3333, 0.1129], ["Ga", 0.3333, 0.6667, 0.1129], ["Ga", 0.3333, 0.1667, 0.1129], ["Ga", 0.5, 0.5, 0.1129], ["Ga", 0.6667, 0.8333, 0.1129], ["Ga", 0.5, 0.0, 0.1129], ["Ga", 0.6667, 0.3333, 0.1129], ["Ga", 0.8333, 0.6667, 0.1129], ["Ga", 0.8333, 0.1667, 0.1129], ["N", 0.1667, 0.6667, 0.1268], ["N", 0.3333, 1.0, 0.1268], ["N", 0.1667, 0.1667, 0.1268], ["N", 0.3333, 0.5, 0.1268], ["N", 0.5, 0.8333, 0.1268], ["N", 0.5, 0.3333, 0.1268], ["N", 0.6667, 0.6667, 0.1268], ["N", 0.8333, 1.0, 0.1268], ["N", 0.6667, 0.1667, 0.1268], ["N", 0.8333, 0.5, 0.1268], ["N", 0.0, 0.8333, 0.1268], ["N", 1.0, 0.3333, 0.1268], ["Ga", 0.1667, 0.6667, 0.1694], ["Ga", 0.3333, 1.0, 0.1694], ["Ga", 0.1667, 0.1667, 0.1694], ["Ga", 0.3333, 0.5, 0.1694], ["Ga", 0.5, 0.8333, 0.1694], ["Ga", 0.5, 0.3333, 0.1694], ["Ga", 0.6667, 0.6667, 0.1694], ["Ga", 0.8333, 1.0, 0.1694], ["Ga", 0.6667, 0.1667, 0.1694], ["Ga", 0.8333, 0.5, 0.1694], ["Ga", 0.0, 0.8333, 0.1694], ["Ga", 1.0, 0.3333, 0.1694], ["N", 0.0, 0.5, 0.1833], ["N", 0.1667, 0.8333, 0.1833], ["N", 0.0, 0.0, 0.1833], ["N", 0.1667, 0.3333, 0.1833], ["N", 0.3333, 0.6667, 0.1833], ["N", 0.3333, 0.1667, 0.1833], ["N", 0.5, 0.5, 0.1833], ["N", 0.6667, 0.8333, 0.1833], ["N", 0.5, 0.0, 0.1833], ["N", 0.6667, 0.3333, 0.1833], ["N", 0.8333, 0.6667, 0.1833], ["N", 0.8333, 0.1667, 0.1833], ["Ga", 0.0, 0.5, 0.2258], ["Ga", 0.1667, 0.8333, 0.2258], ["Ga", 0.0, 0.0, 0.2258], ["Ga", 0.1667, 0.3333, 0.2258], ["Ga", 0.3333, 0.6667, 0.2258], ["Ga", 0.3333, 0.1667, 0.2258], ["Ga", 0.5, 0.5, 0.2258], ["Ga", 0.6667, 0.8333, 0.2258], ["Ga", 0.5, 0.0, 0.2258], ["Ga", 0.6667, 0.3333, 0.2258], ["Ga", 0.8333, 0.6667, 0.2258], ["Ga", 0.8333, 0.1667, 0.2258], ["N", 0.1667, 0.6667, 0.2397], ["N", 0.3333, 1.0, 0.2397], ["N", 0.1667, 0.1667, 0.2397], ["N", 0.3333, 0.5, 0.2397], ["N", 0.5, 0.8333, 0.2397], ["N", 0.5, 0.3333, 0.2397], ["N", 0.6667, 0.6667, 0.2397], ["N", 0.8333, 1.0, 0.2397], ["N", 0.6667, 0.1667, 0.2397], ["N", 0.8333, 0.5, 0.2397], ["N", 0.0, 0.8333, 0.2397], ["N", 1.0, 0.3333, 0.2397], ["H", 0.3333, 1.0, 0.2619], ["H", 0.1667, 0.1667, 0.2619], ["H", 0.3333, 0.5, 0.2619], ["H", 0.5, 0.8333, 0.2619], ["H", 0.6667, 0.6667, 0.2619], ["H", 0.6667, 0.1667, 0.2619], ["H", 0.8333, 0.5, 0.2619], ["H", 0.0, 0.8333, 0.2619], ["H", 1.0, 0.3333, 0.2619], ["Al", 0.8195, 0.4901, 0.9397], ["Al", 0.5357, 0.7583, 0.678], ["O", 0.206, 0.7821, 0.8534], ["O", 0.4653, 0.0809, 0.7522], ["O", 0.5932, 0.6759, 0.7048], ["Ti", 0.1611, 0.0009, 0.9416], ["Al", 0.202, 0.1678, 0.8779], ["Al", 0.9432, 0.914, 0.8904], ["O", 0.7172, 0.8821, 0.7979], ["Al", 0.007, 0.3299, 0.9467], ["Al", 0.6151, 0.5546, 0.7752], ["O", 0.4742, 0.9315, 0.8077], ["Al", 0.1064, 0.5351, 0.7948], ["Al", 0.077, 0.002, 0.7335], ["O", 0.5154, 0.6409, 0.7643], ["O", 0.756, 0.6428, 0.7473], ["N", 0.5095, 0.5536, 0.9584], ["O", 0.0397, 0.134, 0.7154], ["O", 0.9985, 0.9822, 0.7695], ["Ti", 0.7753, 0.6013, 0.8779], ["O", 0.7864, 0.9352, 0.7372], ["O", 0.5317, 0.8909, 0.7554], ["Ti", 0.819, 0.8605, 0.8331], ["Al", 0.9798, 0.3097, 0.6704], ["Al", 0.1703, 0.5219, 0.7301], ["O", 0.2944, 0.6961, 0.7218], ["O", 0.0452, 0.6632, 0.7948], ["O", 0.1508, 0.3499, 0.649], ["Al", 0.7873, 0.9949, 0.9389], ["N", 0.5234, 0.0346, 0.6491], ["Ti", 0.1416, 0.4085, 0.8844], ["Al", 0.1075, 0.2478, 0.8209], ["N", 0.5485, 0.9101, 0.6972], ["Ti", 0.0739, 0.85, 0.7827], ["Ti", 0.6682, 0.089, 0.8806], ["O", 0.9972, 0.3181, 0.9084], ["O", 0.8126, 0.6327, 0.9587], ["O", 0.4694, 0.9897, 0.8659], ["O", 0.0477, 0.4775, 0.7572], ["Al", 0.3922, 0.5836, 0.9351], ["O", 0.1485, 0.2718, 0.8593], ["Al", 0.4106, 0.1543, 0.7252], ["N", 0.7043, 0.0744, 0.9176], ["O", 0.0745, 0.4834, 0.8589], ["N", 0.6625, 0.535, 0.9106], ["O", 0.6686, 0.3765, 0.647], ["Al", 0.8332, 0.5012, 0.662], ["Al", 0.7714, 0.7784, 0.7241], ["O", 0.8531, 0.4764, 0.9022], ["O", 0.8683, 0.5432, 0.8487], ["Ti", 0.0017, 0.841, 0.6672], ["O", 0.6937, 0.3256, 0.9566], ["Al", 0.4599, 0.5357, 0.7293], ["O", 0.8899, 0.1808, 0.7572], ["Ti", 0.6952, 0.4501, 0.7272], ["O", 0.5017, 0.0318, 0.9606], ["Al", 0.8717, 0.1074, 0.7228], ["O", 0.9249, 0.1406, 0.8123], ["O", 0.0127, 0.9803, 0.9611], ["Ti", 0.3892, 0.0801, 0.8872], ["O", 0.1684, 0.3665, 0.9603], ["O", 0.1502, 0.6593, 0.9097], ["O", 0.9425, 0.8578, 0.7054], ["O", 0.8995, 0.7727, 0.8104], ["O", 0.8523, 0.1689, 0.6453], ["Ti", 0.4175, 0.8882, 0.7242], ["O", 0.2757, 0.0891, 0.8552], ["O", 0.445, 0.7241, 0.8542], ["O", 0.6639, 0.8649, 0.6511], ["O", 0.8798, 0.1599, 0.9612], ["Al", 0.8818, 0.5993, 0.8131], ["O", 0.5926, 0.4154, 0.8584], ["N", 0.1748, 0.868, 0.653], ["O", 0.0957, 0.0564, 0.9058], ["Al", 0.134, 0.7784, 0.8873], ["O", 0.3187, 0.6652, 0.9582], ["Ti", 0.6684, 0.6747, 0.9387], ["O", 0.2767, 0.445, 0.7471], ["Ti", 0.5196, 0.8052, 0.7866], ["O", 0.7075, 0.4975, 0.7991], ["Al", 0.6158, 0.158, 0.9373], ["O", 0.3208, 0.6567, 0.793], ["Al", 0.2932, 0.112, 0.8175], ["Al", 0.5428, 0.3609, 0.8954], ["Al", 0.8631, 0.0239, 0.7773], ["Al", 0.3524, 0.0046, 0.6641], ["O", 0.7057, 0.1793, 0.7925], ["Al", 0.203, 0.2912, 0.7203], ["Al", 0.3182, 0.4614, 0.6645], ["O", 0.8099, 0.5299, 0.6973], ["O", 0.9687, 0.9796, 0.8545], ["Ti", 0.674, 0.0399, 0.6679], ["O", 0.4776, 0.2085, 0.8097], ["O", 0.967, 0.7651, 0.889], ["O", 0.3614, 0.2518, 0.8964], ["O", 0.8258, 0.1836, 0.695], ["O", 0.924, 0.3981, 0.8042], ["O", 0.2354, 0.9551, 0.7999], ["O", 0.7015, 0.8495, 0.9624], ["Al", 0.5565, 0.3886, 0.8216], ["O", 0.3014, 0.1374, 0.9593], ["O", 0.2479, 0.9374, 0.9076], ["Al", 0.3368, 0.4984, 0.7876], ["O", 0.4702, 0.4695, 0.8031], ["O", 0.2154, 0.1999, 0.8053], ["O", 0.692, 0.9514, 0.863], ["O", 0.9767, 0.9625, 0.6474], ["O", 0.7594, 0.3604, 0.7463], ["O", 0.2572, 0.1631, 0.7297], ["Al", 0.9033, 0.4295, 0.8704], ["Al", 0.8285, 0.2282, 0.8205], ["N", 0.9875, 0.4918, 0.957], ["O", 0.4584, 0.4436, 0.6482], ["Ti", 0.3786, 0.831, 0.8424], ["O", 0.5382, 0.2959, 0.7018], ["O", 0.8101, 0.8825, 0.9138], ["O", 0.8762, 0.668, 0.6473], ["O", 0.1065, 0.3969, 0.7014], ["O", 0.7995, 0.2515, 0.857], ["O", 0.1244, 0.874, 0.7456], ["O", 0.1691, 0.4128, 0.8045], ["O", 0.3673, 0.168, 0.6507], ["O", 0.2936, 0.4891, 0.9054], ["O", 0.1525, 0.8264, 0.9602], ["Ti", 0.1551, 0.6658, 0.9475], ["Al", 0.5972, 0.7735, 0.8774], ["O", 0.3595, 0.0048, 0.7021], ["Al", 0.8692, 0.3258, 0.7676], ["N", 0.5649, 0.2036, 0.9015], ["Al", 0.5062, 0.3253, 0.6654], ["O", 0.3854, 0.6421, 0.655], ["O", 0.3538, 0.4182, 0.6989], ["N", 0.717, 0.7197, 0.8589], ["Al", 0.524, 0.0966, 0.7887], ["O", 0.9567, 0.4508, 0.6517], ["O", 0.5249, 0.4303, 0.7453], ["O", 0.5389, 0.7097, 0.9129]]}, "structure_after_r2scan": {"lattice_angstrom": [[9.567, 5.524, 0.0], [-9.567, 5.524, 0.0], [0.0, 0.0, 46.008]], "sites_fractional": [["Ga", 0.9998, 0.4951, 0.6113], ["Ga", 0.1674, 0.8365, 0.6129], ["Ga", 0.9986, 0.9978, 0.6089], ["Ga", 0.1626, 0.3317, 0.6094], ["Ga", 0.3417, 0.6681, 0.6127], ["Ga", 0.3349, 0.1655, 0.6098], ["Ga", 0.4997, 0.4953, 0.6091], ["Ga", 0.6699, 0.8395, 0.6113], ["Ga", 0.5046, 0.0063, 0.6094], ["Ga", 0.6679, 0.3334, 0.6078], ["Ga", 0.8388, 0.6696, 0.6076], ["Ga", 0.8373, 0.1679, 0.6069], ["N", 0.1702, 0.6658, 0.5998], ["N", 0.3335, 0.9995, 0.5957], ["N", 0.1678, 0.167, 0.597], ["N", 0.334, 0.5002, 0.5966], ["N", 0.5009, 0.8339, 0.5968], ["N", 0.5001, 0.3313, 0.5948], ["N", 0.667, 0.6679, 0.5979], ["N", 0.8335, 0.9982, 0.5948], ["N", 0.6714, 0.1706, 0.5944], ["N", 0.8374, 0.5008, 0.5955], ["N", 0.0039, 0.8342, 0.5946], ["N", 0.0027, 0.3362, 0.5945], ["Ga", 0.1675, 0.667, 0.5551], ["Ga", 0.3329, 0.9995, 0.5537], ["Ga", 0.167, 0.1667, 0.5537], ["Ga", 0.3331, 0.5006, 0.5538], ["Ga", 0.4997, 0.8331, 0.554], ["Ga", 0.4996, 0.3326, 0.5528], ["Ga", 0.6667, 0.6675, 0.5539], ["Ga", 0.833, 0.9991, 0.5529], ["Ga", 0.6669, 0.167, 0.5526], ["Ga", 0.8344, 0.4999, 0.5532], ["Ga", 0.0016, 0.8339, 0.553], ["Ga", 0.0005, 0.3343, 0.5527], ["N", 0.0, 0.5, 0.5395], ["N", 0.1667, 0.8333, 0.5395], ["N", 0.0, 0.0, 0.5395], ["N", 0.1667, 0.3333, 0.5395], ["N", 0.3333, 0.6667, 0.5395], ["N", 0.3333, 0.1667, 0.5395], ["N", 0.5, 0.5, 0.5395], ["N", 0.6667, 0.8333, 0.5395], ["N", 0.5, 0.0, 0.5395], ["N", 0.6667, 0.3333, 0.5395], ["N", 0.8333, 0.6667, 0.5395], ["N", 0.8333, 0.1667, 0.5395], ["Ga", 0.0, 0.5, 0.4969], ["Ga", 0.1667, 0.8333, 0.4969], ["Ga", 0.0, 0.0, 0.4969], ["Ga", 0.1667, 0.3333, 0.4969], ["Ga", 0.3333, 0.6667, 0.4969], ["Ga", 0.3333, 0.1667, 0.4969], ["Ga", 0.5, 0.5, 0.4969], ["Ga", 0.6667, 0.8333, 0.4969], ["Ga", 0.5, 0.0, 0.4969], ["Ga", 0.6667, 0.3333, 0.4969], ["Ga", 0.8333, 0.6667, 0.4969], ["Ga", 0.8333, 0.1667, 0.4969], ["N", 0.1667, 0.6667, 0.483], ["N", 0.3333, 1.0, 0.483], ["N", 0.1667, 0.1667, 0.483], ["N", 0.3333, 0.5, 0.483], ["N", 0.5, 0.8333, 0.483], ["N", 0.5, 0.3333, 0.483], ["N", 0.6667, 0.6667, 0.483], ["N", 0.8333, 1.0, 0.483], ["N", 0.6667, 0.1667, 0.483], ["N", 0.8333, 0.5, 0.483], ["N", 0.0, 0.8333, 0.483], ["N", 1.0, 0.3333, 0.483], ["Ga", 0.1667, 0.6667, 0.4405], ["Ga", 0.3333, 1.0, 0.4405], ["Ga", 0.1667, 0.1667, 0.4405], ["Ga", 0.3333, 0.5, 0.4405], ["Ga", 0.5, 0.8333, 0.4405], ["Ga", 0.5, 0.3333, 0.4405], ["Ga", 0.6667, 0.6667, 0.4405], ["Ga", 0.8333, 1.0, 0.4405], ["Ga", 0.6667, 0.1667, 0.4405], ["Ga", 0.8333, 0.5, 0.4405], ["Ga", 0.0, 0.8333, 0.4405], ["Ga", 1.0, 0.3333, 0.4405], ["N", 0.0, 0.5, 0.4266], ["N", 0.1667, 0.8333, 0.4266], ["N", 0.0, 0.0, 0.4266], ["N", 0.1667, 0.3333, 0.4266], ["N", 0.3333, 0.6667, 0.4266], ["N", 0.3333, 0.1667, 0.4266], ["N", 0.5, 0.5, 0.4266], ["N", 0.6667, 0.8333, 0.4266], ["N", 0.5, 0.0, 0.4266], ["N", 0.6667, 0.3333, 0.4266], ["N", 0.8333, 0.6667, 0.4266], ["N", 0.8333, 0.1667, 0.4266], ["Ga", 0.0, 0.5, 0.384], ["Ga", 0.1667, 0.8333, 0.384], ["Ga", 0.0, 0.0, 0.384], ["Ga", 0.1667, 0.3333, 0.384], ["Ga", 0.3333, 0.6667, 0.384], ["Ga", 0.3333, 0.1667, 0.384], ["Ga", 0.5, 0.5, 0.384], ["Ga", 0.6667, 0.8333, 0.384], ["Ga", 0.5, 0.0, 0.384], ["Ga", 0.6667, 0.3333, 0.384], ["Ga", 0.8333, 0.6667, 0.384], ["Ga", 0.8333, 0.1667, 0.384], ["N", 0.1667, 0.6667, 0.3701], ["N", 0.3333, 1.0, 0.3701], ["N", 0.1667, 0.1667, 0.3701], ["N", 0.3333, 0.5, 0.3701], ["N", 0.5, 0.8333, 0.3701], ["N", 0.5, 0.3333, 0.3701], ["N", 0.6667, 0.6667, 0.3701], ["N", 0.8333, 1.0, 0.3701], ["N", 0.6667, 0.1667, 0.3701], ["N", 0.8333, 0.5, 0.3701], ["N", 0.0, 0.8333, 0.3701], ["N", 1.0, 0.3333, 0.3701], ["H", 0.3333, 1.0, 0.348], ["H", 0.1667, 0.1667, 0.348], ["H", 0.3333, 0.5, 0.348], ["H", 0.5, 0.8333, 0.348], ["H", 0.6667, 0.6667, 0.348], ["H", 0.6667, 0.1667, 0.348], ["H", 0.8333, 0.5, 0.348], ["H", 0.0, 0.8333, 0.348], ["H", 1.0, 0.3333, 0.348], ["Ga", 0.9937, 0.4958, 0.9999], ["Ga", 0.1639, 0.8358, 0.0019], ["Ga", 0.9987, 0.9989, 0.0011], ["Ga", 0.1672, 0.3358, 0.9994], ["Ga", 0.3337, 0.6653, 0.0002], ["Ga", 0.33, 0.1654, 0.9995], ["Ga", 0.4988, 0.5053, 0.9975], ["Ga", 0.6669, 0.8339, 0.0017], ["Ga", 0.4978, 0.0019, 0.9991], ["Ga", 0.6662, 0.3294, 0.9983], ["Ga", 0.8299, 0.6637, 0.9992], ["Ga", 0.836, 0.164, 0.0012], ["N", 0.1647, 0.6659, 0.0131], ["N", 0.3309, 0.0006, 0.0145], ["N", 0.1657, 0.1683, 0.0139], ["N", 0.3334, 0.501, 0.0143], ["N", 0.4977, 0.834, 0.0134], ["N", 0.4998, 0.3346, 0.0112], ["N", 0.6666, 0.6662, 0.0143], ["N", 0.8344, 0.9996, 0.0153], ["N", 0.6688, 0.1665, 0.0137], ["N", 0.8289, 0.4973, 0.0137], ["N", 0.995, 0.8292, 0.0145], ["N", 0.9987, 0.3338, 0.0145], ["Ga", 0.1664, 0.6662, 0.0561], ["Ga", 0.3334, 0.0005, 0.0565], ["Ga", 0.1667, 0.1674, 0.0561], ["Ga", 0.3336, 0.4999, 0.0562], ["Ga", 0.4995, 0.8337, 0.056], ["Ga", 0.5003, 0.3341, 0.055], ["Ga", 0.6667, 0.6661, 0.0562], ["Ga", 0.8338, 0.0002, 0.057], ["Ga", 0.6672, 0.167, 0.056], ["Ga", 0.8325, 0.4996, 0.056], ["Ga", 0.9985, 0.8323, 0.0566], ["Ga", 0.0002, 0.3335, 0.0564], ["N", 0.0, 0.5, 0.0704], ["N", 0.1667, 0.8333, 0.0704], ["N", 0.0, 0.0, 0.0704], ["N", 0.1667, 0.3333, 0.0704], ["N", 0.3333, 0.6667, 0.0704], ["N", 0.3333, 0.1667, 0.0704], ["N", 0.5, 0.5, 0.0704], ["N", 0.6667, 0.8333, 0.0704], ["N", 0.5, 0.0, 0.0704], ["N", 0.6667, 0.3333, 0.0704], ["N", 0.8333, 0.6667, 0.0704], ["N", 0.8333, 0.1667, 0.0704], ["Ga", 0.0, 0.5, 0.1129], ["Ga", 0.1667, 0.8333, 0.1129], ["Ga", 0.0, 0.0, 0.1129], ["Ga", 0.1667, 0.3333, 0.1129], ["Ga", 0.3333, 0.6667, 0.1129], ["Ga", 0.3333, 0.1667, 0.1129], ["Ga", 0.5, 0.5, 0.1129], ["Ga", 0.6667, 0.8333, 0.1129], ["Ga", 0.5, 0.0, 0.1129], ["Ga", 0.6667, 0.3333, 0.1129], ["Ga", 0.8333, 0.6667, 0.1129], ["Ga", 0.8333, 0.1667, 0.1129], ["N", 0.1667, 0.6667, 0.1268], ["N", 0.3333, 1.0, 0.1268], ["N", 0.1667, 0.1667, 0.1268], ["N", 0.3333, 0.5, 0.1268], ["N", 0.5, 0.8333, 0.1268], ["N", 0.5, 0.3333, 0.1268], ["N", 0.6667, 0.6667, 0.1268], ["N", 0.8333, 1.0, 0.1268], ["N", 0.6667, 0.1667, 0.1268], ["N", 0.8333, 0.5, 0.1268], ["N", 0.0, 0.8333, 0.1268], ["N", 1.0, 0.3333, 0.1268], ["Ga", 0.1667, 0.6667, 0.1694], ["Ga", 0.3333, 1.0, 0.1694], ["Ga", 0.1667, 0.1667, 0.1694], ["Ga", 0.3333, 0.5, 0.1694], ["Ga", 0.5, 0.8333, 0.1694], ["Ga", 0.5, 0.3333, 0.1694], ["Ga", 0.6667, 0.6667, 0.1694], ["Ga", 0.8333, 1.0, 0.1694], ["Ga", 0.6667, 0.1667, 0.1694], ["Ga", 0.8333, 0.5, 0.1694], ["Ga", 0.0, 0.8333, 0.1694], ["Ga", 1.0, 0.3333, 0.1694], ["N", 0.0, 0.5, 0.1833], ["N", 0.1667, 0.8333, 0.1833], ["N", 0.0, 0.0, 0.1833], ["N", 0.1667, 0.3333, 0.1833], ["N", 0.3333, 0.6667, 0.1833], ["N", 0.3333, 0.1667, 0.1833], ["N", 0.5, 0.5, 0.1833], ["N", 0.6667, 0.8333, 0.1833], ["N", 0.5, 0.0, 0.1833], ["N", 0.6667, 0.3333, 0.1833], ["N", 0.8333, 0.6667, 0.1833], ["N", 0.8333, 0.1667, 0.1833], ["Ga", 0.0, 0.5, 0.2258], ["Ga", 0.1667, 0.8333, 0.2258], ["Ga", 0.0, 0.0, 0.2258], ["Ga", 0.1667, 0.3333, 0.2258], ["Ga", 0.3333, 0.6667, 0.2258], ["Ga", 0.3333, 0.1667, 0.2258], ["Ga", 0.5, 0.5, 0.2258], ["Ga", 0.6667, 0.8333, 0.2258], ["Ga", 0.5, 0.0, 0.2258], ["Ga", 0.6667, 0.3333, 0.2258], ["Ga", 0.8333, 0.6667, 0.2258], ["Ga", 0.8333, 0.1667, 0.2258], ["N", 0.1667, 0.6667, 0.2397], ["N", 0.3333, 1.0, 0.2397], ["N", 0.1667, 0.1667, 0.2397], ["N", 0.3333, 0.5, 0.2397], ["N", 0.5, 0.8333, 0.2397], ["N", 0.5, 0.3333, 0.2397], ["N", 0.6667, 0.6667, 0.2397], ["N", 0.8333, 1.0, 0.2397], ["N", 0.6667, 0.1667, 0.2397], ["N", 0.8333, 0.5, 0.2397], ["N", 0.0, 0.8333, 0.2397], ["N", 1.0, 0.3333, 0.2397], ["H", 0.3333, 1.0, 0.2619], ["H", 0.1667, 0.1667, 0.2619], ["H", 0.3333, 0.5, 0.2619], ["H", 0.5, 0.8333, 0.2619], ["H", 0.6667, 0.6667, 0.2619], ["H", 0.6667, 0.1667, 0.2619], ["H", 0.8333, 0.5, 0.2619], ["H", 0.0, 0.8333, 0.2619], ["H", 1.0, 0.3333, 0.2619], ["Al", 0.8178, 0.4894, 0.9403], ["Al", 0.5326, 0.7607, 0.6779], ["O", 0.197, 0.7868, 0.8534], ["O", 0.4576, 0.0891, 0.7526], ["O", 0.5883, 0.6787, 0.7048], ["Ti", 0.1567, 0.004, 0.9414], ["Al", 0.1898, 0.1674, 0.8774], ["Al", 0.9353, 0.9176, 0.891], ["O", 0.7074, 0.8881, 0.7976], ["Al", 0.0026, 0.3292, 0.9465], ["Al", 0.6074, 0.5605, 0.7753], ["O", 0.4674, 0.9377, 0.807], ["Al", 0.0964, 0.5386, 0.7948], ["Al", 0.0721, 0.0087, 0.7336], ["O", 0.5065, 0.6451, 0.7641], ["O", 0.7501, 0.6485, 0.7475], ["N", 0.5043, 0.5597, 0.9586], ["O", 0.0302, 0.1369, 0.7156], ["O", 0.9908, 0.9861, 0.7693], ["Ti", 0.7646, 0.6043, 0.8777], ["O", 0.7785, 0.938, 0.737], ["O", 0.5246, 0.8991, 0.7545], ["Ti", 0.8126, 0.8699, 0.8334], ["Al", 0.974, 0.3107, 0.6709], ["Al", 0.1617, 0.5257, 0.7302], ["O", 0.2858, 0.7014, 0.7219], ["O", 0.0356, 0.667, 0.7951], ["O", 0.1497, 0.3529, 0.6496], ["Al", 0.7759, 0.9961, 0.9387], ["N", 0.5196, 0.0402, 0.6493], ["Ti", 0.1321, 0.4093, 0.8842], ["Al", 0.1012, 0.2539, 0.8204], ["N", 0.5434, 0.9124, 0.6968], ["Ti", 0.0661, 0.8539, 0.7823], ["Ti", 0.6592, 0.0913, 0.8804], ["O", 0.9899, 0.3154, 0.9085], ["O", 0.8047, 0.6304, 0.9587], ["O", 0.4621, 0.9922, 0.8656], ["O", 0.0388, 0.4815, 0.7572], ["Al", 0.3879, 0.5903, 0.9347], ["O", 0.1404, 0.2749, 0.8589], ["Al", 0.4039, 0.1611, 0.7253], ["N", 0.6905, 0.0738, 0.9175], ["O", 0.0642, 0.4871, 0.8598], ["N", 0.6497, 0.5384, 0.9098], ["O", 0.6677, 0.3771, 0.6475], ["Al", 0.8311, 0.5032, 0.6627], ["Al", 0.766, 0.7828, 0.7239], ["O", 0.8417, 0.4772, 0.9024], ["O", 0.8606, 0.5499, 0.8488], ["Ti", 0.9974, 0.8414, 0.6676], ["O", 0.6893, 0.3261, 0.9569], ["Al", 0.4519, 0.5393, 0.7294], ["O", 0.8803, 0.1839, 0.7574], ["Ti", 0.6895, 0.4573, 0.7275], ["O", 0.496, 0.0333, 0.9613], ["Al", 0.8622, 0.1104, 0.723], ["O", 0.9173, 0.1434, 0.8127], ["O", 0.0095, 0.9786, 0.9617], ["Ti", 0.3807, 0.0826, 0.8861], ["O", 0.1609, 0.362, 0.9609], ["O", 0.1394, 0.663, 0.9095], ["O", 0.9367, 0.8601, 0.7053], ["O", 0.8937, 0.782, 0.8107], ["O", 0.8507, 0.1693, 0.646], ["Ti", 0.4103, 0.8919, 0.7237], ["O", 0.2635, 0.0895, 0.8546], ["O", 0.4353, 0.7297, 0.8546], ["O", 0.6611, 0.8682, 0.6514], ["O", 0.8712, 0.1599, 0.961], ["Al", 0.8734, 0.6093, 0.8134], ["O", 0.5848, 0.419, 0.8583], ["N", 0.1715, 0.8695, 0.6535], ["O", 0.0877, 0.0597, 0.9062], ["Al", 0.1242, 0.7824, 0.8871], ["O", 0.3114, 0.666, 0.9586], ["Ti", 0.6625, 0.6769, 0.9385], ["O", 0.2683, 0.4503, 0.7471], ["Ti", 0.5117, 0.8128, 0.7858], ["O", 0.6998, 0.5052, 0.7995], ["Al", 0.6044, 0.159, 0.9373], ["O", 0.3154, 0.6647, 0.7932], ["Al", 0.2838, 0.1157, 0.817], ["Al", 0.5312, 0.3632, 0.8949], ["Al", 0.8552, 0.0272, 0.7772], ["Al", 0.3485, 0.0082, 0.6643], ["O", 0.6986, 0.185, 0.7928], ["Al", 0.1925, 0.2965, 0.7198], ["Al", 0.3187, 0.4649, 0.664], ["O", 0.8088, 0.534, 0.6978], ["O", 0.9618, 0.9846, 0.8553], ["Ti", 0.6675, 0.0414, 0.6682], ["O", 0.4693, 0.2126, 0.8102], ["O", 0.9573, 0.7682, 0.8898], ["O", 0.3503, 0.2538, 0.8956], ["O", 0.8155, 0.1872, 0.6953], ["O", 0.9179, 0.4001, 0.8045], ["O", 0.2258, 0.9567, 0.8002], ["O", 0.6953, 0.8523, 0.9627], ["Al", 0.5478, 0.3938, 0.8214], ["O", 0.2974, 0.1376, 0.9597], ["O", 0.2408, 0.9405, 0.9073], ["Al", 0.3306, 0.5059, 0.7874], ["O", 0.4622, 0.4756, 0.8033], ["O", 0.2071, 0.2041, 0.8047], ["O", 0.6861, 0.956, 0.8631], ["O", 0.9727, 0.9633, 0.6478], ["O", 0.7491, 0.3669, 0.7477], ["O", 0.2504, 0.1703, 0.7292], ["Al", 0.8927, 0.4342, 0.8701], ["Al", 0.8208, 0.2314, 0.8207], ["N", 0.9844, 0.4926, 0.9574], ["O", 0.4599, 0.4476, 0.6486], ["Ti", 0.3681, 0.8345, 0.8416], ["O", 0.532, 0.3017, 0.7019], ["O", 0.8031, 0.886, 0.9144], ["O", 0.8733, 0.669, 0.6475], ["O", 0.0948, 0.3954, 0.7023], ["O", 0.7896, 0.2562, 0.8571], ["O", 0.1214, 0.8827, 0.7453], ["O", 0.1636, 0.4204, 0.8046], ["O", 0.3636, 0.171, 0.6507], ["O", 0.2813, 0.4957, 0.9061], ["O", 0.148, 0.827, 0.9606], ["Ti", 0.1499, 0.6686, 0.9471], ["Al", 0.5872, 0.7776, 0.8771], ["O", 0.3552, 0.0116, 0.7021], ["Al", 0.86, 0.3291, 0.768], ["N", 0.5518, 0.2055, 0.9021], ["Al", 0.5051, 0.3269, 0.6653], ["O", 0.3836, 0.645, 0.6548], ["O", 0.3458, 0.4248, 0.699], ["N", 0.7113, 0.7284, 0.8592], ["Al", 0.5179, 0.1041, 0.7886], ["O", 0.9548, 0.4531, 0.6522], ["O", 0.5185, 0.4353, 0.7455], ["O", 0.5325, 0.7164, 0.9129]]}, "definitions": "The barrier for holes is the channel's valence edge less the insulator's, and that for electrons is the insulator's conduction edge less the channel's. By our own rule, the glass's valence edge passes over one filled level for every 20 anions, which in oxides usually puts it 0.2 to 0.7 eV under the highest, and with nitrogen can put it further. Its conduction edge passes over up to as many empty levels that are spread over fewer than ten atoms.", "run_times": ["r²SCAN and HSE06 on the channel's crystal (4 atoms): 11 s on 16 vCPUs (Intel Xeon).", "melt, quench and vibrations of the glass with PET-MAD, 6 runs (121 atoms): 2,040 to 2,513 s each on 4 vCPUs (AMD EPYC).", "r²SCAN relaxation of the glass in the DFT code, 6 runs (121 atoms): 172 to 491 s each on 16 vCPUs (AMD EPYC, Intel Xeon).", "levels of the glass in the DFT code, once with HSE06 and twice with dielectric-dependent PBE0, 6 runs (121 atoms): 249 to 931 s each on 16 vCPUs (AMD EPYC, Intel Xeon).", "melt and quench of the insulator on the channel with PET-MAD, 10 runs (305 atoms): 1,387 to 2,086 s each on 16 vCPUs (AMD EPYC, Intel Xeon).", "r²SCAN relaxation of the stack in the DFT code, 10 runs (395 atoms): 350 to 659 s each on 16 vCPUs (AMD EPYC, Intel Xeon)."]}